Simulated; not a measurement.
{"molecule": "IrO", "what": "How iridium monoxide ionises, takes up an electron and breaks into ions, in the gas", "formula": "IrO", "about": "Each species is calculated as one molecule in vacuum, in its lowest form found. Molecules are chosen to fill series, and some have never been made.", "series": ["The ions of MO, in the gas", "The ions of IrOₙ, in the gas", "The ions of Ir(O)Hₙ, in the gas", "The ions of IrOFₙ, in the gas", "The ions of IrOClₙ, in the gas", "The ions of IrOBrₙ, in the gas", "The ions of IrOIₙ, in the gas", "The ions of IrO(OH)ₙ, in the gas", "Ions by the loss of O from MO, in the gas", "Ions by the loss of O from IrOₙ, in the gas", "Ions by the loss of O from Ir(O)Hₙ, in the gas", "Ions by the loss of O from IrOFₙ, in the gas", "Ions by the loss of O from IrOClₙ, in the gas", "Ions by the loss of O from IrOBrₙ, in the gas", "Ions by the loss of O from IrOIₙ, in the gas", "Ions by the loss of O from IrO(OH)ₙ, in the gas"], "method": {"program": "PySCF 2.15.1, with density fitting. Our own code converges most of its orbitals, by direct minimisation, moves the atoms, and does some of its sums in a faster order.", "structures": "Relaxed in ωB97X-D3(BJ) and def2-TZVP (def2-SVP on C and H past 12 atoms), with core potentials beyond Kr, and with diffuse s and p functions for an anion. Differences of its forces gave the harmonic vibrations. Hirshfeld's charges and spins rest on spherical, spin-restricted Hartree–Fock atoms in their ground configurations, with fractional fillings.", "search": "A neutral's shapes, conformers and spins were searched with the learned potential OrbMol-v2, and then with DFT. Each ion was relaxed in its likely spins, first in def2-SVP, from the neutral's structure, from forms that the potential proposed and, with up to 8 atoms, from stretched and bent ones. It's the lowest form that any start reached, even if its bonds changed. Other isomers weren't searched for, and may lie lower.", "energies": "Differences of single points on those structures, with all electrons and scalar relativity (X2C), in x2c-TZVPPall with diffuse s, p and d functions (on H, x2c-TZVPall with a diffuse s). Each electronic state is the lowest found in ωB97X-D3(BJ), and the other methods start from it. Open shells are unrestricted, and so is a singlet where that was found to lower it. The main method is ωB97M-V, whose VV10 term is added after convergence, and B2GP-PLYP is a double hybrid. Each species has the spin that is lowest in ωB97M-V, unless all three other functionals put another lower. PBE0, and r²SCAN more so, tend to spread a hole or an extra electron too widely, which makes such ions too stable. An anion counts only if it holds its electron, in ωB97M-V and at its own structure, since the energy of one that doesn't depends on the basis.", "CCSD(T)": "On BHandHLYP's determinant of the same state, in x2c-QZVPPall with diffuse s to f functions (on H, x2c-TZVPPall with diffuse s and p). The empty orbitals are cut to the natural ones with fillings over about 10⁻⁴, and MP2 adds the rest. The valence is correlated, with the outer core of groups 1 to 12 and the filled d shell of groups 13 and 14. It isn't extrapolated to a complete basis.", "shared_terms": "Every method's value includes the same spin–orbit shift, from two-component X2C with Boettger's screening, in a split-valence basis, with 30% exact and 70% non-collinear Slater exchange, whose spin part is scaled where a transition metal's spin would otherwise change. In tests that scaling itself lowered a state by up to 0.14 eV (2% of an ionisation energy), and which states had it isn't recorded. The shift can also miss much of a degenerate level's lowering, which matters most in small radicals of heavy metals. Adiabatic values and thresholds are for 0 K, with the same unscaled zero-point energies. Vertical ones have none. An affinity is positive where the anion lies below the neutral."}, "checks_against_measurements": ["On 24 measured vertical ionisation energies of transition metals' compounds (d⁰ and d¹⁰ halides and oxides, metallocenes and two carbonyls), ωB97M-V is off by a mean of 0.22 eV (2.3%), which passes the limit of 5% that was set beforehand, as do its trends. It had no case like this one, so this counts as unchecked.", "On 23 measured adiabatic ionisation energies of transition metals' compounds (small oxides, carbonyls, Cp compounds and three monofluorides), ωB97M-V is off by a mean of 0.22 eV (2.9%), which passes the limit of 5% that was set beforehand, as do its trends. It had no case like this one, so this counts as unchecked.", "On 36 measured adiabatic electron affinities of transition metals' compounds (mostly oxides and carbonyls, with only two halides), ωB97M-V is off by a mean of 0.20 eV (9.8%), which passes the limit of 12% that was set beforehand, as do its trends. It had no case like this one, so this counts as unchecked.", "On 14 measured vertical detachment energies (two thirds of them of metal halides' closed-shell anions), ωB97M-V is off by a mean of 0.13 eV (2.7%), but that is too few to judge. It gave no value for 1 more. Its mean signed error is -2.0%, and its largest is 0.22 eV. Its differences between related molecules are 17% off, and 5 of the 5 that are clearly not zero have the right sign. The other methods' mean errors are PBE0-D3(BJ) 11.1% on 14, r²SCAN-D4 15.0% on 14, B2GP-PLYP-D3(BJ) 5.4% on 14, CCSD(T) 1.2% on 14.", "On 16 measured thresholds of dissociative ionisation (of halomethanes, three hydrides and three carbonyls), ωB97M-V is off by a mean of 0.25 eV (2.1%), which passes the limit of 3% that was set beforehand, as do its trends. It had no case like this one, so this counts as unchecked.", "Vertical affinities and the other thresholds have no check of their own."], "check_of_the_search": "120 of these molecules, of up to 25 atoms, were drawn at random and calculated again from other starts, with twice the search. Of 63 main-group ones, 59 kept their ionisation energies and adiabatic affinity within 0.05 eV (about 0.5% of an ionisation energy), and in 1 a value changed by over 0.2 eV or only one search found the ion. Of 57 with a transition metal, 54 kept their ionisation energies and adiabatic affinity within 0.05 eV (about 0.5% of an ionisation energy), and in none a value changed by over 0.2 eV or only one search found the ion.", "check_in_a_second_code": "Psi4 1.11 repeated ωB97M-V's single points for 56 small molecules drawn at random, from its own first guess and with no search for the electronic state. Of 99 adiabatic ionisation energies and affinities, 88 agree within 0.02 eV (about 0.2% of an ionisation energy, or 1% of an affinity), and 9 differ by over 0.1 eV. In 8 of those Psi4's total energies are the higher, as they would be if it stopped in a higher state. The median difference is 0.3 meV. ", "doubts": ["Some of these results are doubtful; see the notes after them."], "ionisation": {"vertical_ionisation_energy": {"eV": {"ωB97M-V": 9.37, "PBE0-D3(BJ)": 9.28, "r²SCAN-D4": 9.15, "B2GP-PLYP-D3(BJ)": 9.45, "CCSD(T)": 9.28}, "agreement": "They agree on its sign, and span 0.30 eV (3% of ωB97M-V's).", "of_which_eV": {"spin–orbit": 0.06}}, "adiabatic_ionisation_energy": {"eV": {"ωB97M-V": 9.36, "PBE0-D3(BJ)": 9.28, "r²SCAN-D4": 9.14, "B2GP-PLYP-D3(BJ)": 9.46, "CCSD(T)": 9.27}, "agreement": "They agree on its sign, and span 0.32 eV (3% of ωB97M-V's).", "of_which_eV": {"zero-point": -0.01, "spin–orbit": 0.06}}, "the_ion's_relaxation_from_the_neutral's_structure_in_ωB97M-V_eV": 0.0, "the_orbital_that_is_emptied_in_ωB97M-V": {"percent_on": {"Ir 5d": 100}, "rms_radius_Å": 1.0, "without_that_electron_it_is_a": "quintet"}}, "attachment": {"vertical_electron_affinity": {"eV": {"ωB97M-V": 1.89, "PBE0-D3(BJ)": 1.97, "r²SCAN-D4": 2.21, "B2GP-PLYP-D3(BJ)": 2.01, "CCSD(T)": 2.18}, "agreement": "They agree on its sign, and span 0.32 eV (17% of ωB97M-V's).", "of_which_eV": {"spin–orbit": -0.25}}, "adiabatic_electron_affinity": {"eV": {"ωB97M-V": 1.89, "PBE0-D3(BJ)": 1.97, "r²SCAN-D4": 2.22, "B2GP-PLYP-D3(BJ)": 2.02, "CCSD(T)": 2.19}, "agreement": "They agree on its sign, and span 0.33 eV (17% of ωB97M-V's).", "of_which_eV": {"zero-point": 0.0, "spin–orbit": -0.25}}, "anion's_vertical_detachment_energy": {"eV": {"ωB97M-V": 1.9, "PBE0-D3(BJ)": 1.98, "r²SCAN-D4": 2.23, "B2GP-PLYP-D3(BJ)": 2.01, "CCSD(T)": 2.19}, "agreement": "They agree on its sign, and span 0.33 eV (17% of ωB97M-V's).", "of_which_eV": {"spin–orbit": -0.25}}, "the_ion's_relaxation_from_the_neutral's_structure_in_ωB97M-V_eV": 0.0, "the_extra_electron's_orbital_in_the_relaxed_anion_in_ωB97M-V": {"percent_on": {"Ir 6s": 74, "Ir 5d": 20}, "rms_radius_Å": 1.8, "without_that_electron_it_is_a": "quartet"}}, "breaking": {"a_threshold_is": "The least energy that an electron has to bring, for two parts at rest in their lowest forms. An ion can appear later than that, since no barrier or rate of breaking is calculated, and attachment happens only at the molecule's resonances, which aren't calculated either. A negative threshold means that the step gives out energy. To break a bond into neutrals or an ion pair, an electron usually has to excite the molecule first, which can take several eV more than the energy given. Only the breaks that are listed were calculated, and another, such as one within a ligand or the loss of H2 or HX, may need less.", "breaks": [{"parts": [{"species": "Ir", "name": "iridium atom", "spins": {"Ir": "quartet", "Ir⁺": "quintet", "Ir⁻": "triplet"}, "in_ωB97M-V_eV": {"adiabatic ionisation energy": 8.86, "adiabatic electron affinity": 1.39}}, {"species": "O", "name": "oxygen atom", "spins": {"O": "triplet", "O⁺": "quartet", "O⁻": "doublet"}, "in_ωB97M-V_eV": {"adiabatic ionisation energy": 13.79, "adiabatic electron affinity": 1.47}}], "thresholds": [{"bond dissociation energy at 0 K": "IrO → Ir + O", "eV": {"ωB97M-V": 4.54, "PBE0-D3(BJ)": 4.57, "r²SCAN-D4": 4.94, "B2GP-PLYP-D3(BJ)": 4.8, "CCSD(T)": 4.63}, "agreement": "They agree on its sign, and span 0.40 eV (9% of ωB97M-V's).", "of_which_eV": {"zero-point": -0.06, "spin–orbit": -0.13}}, {"dissociative ionisation": "e⁻ + IrO → Ir⁺ + O + 2 e⁻", "eV": {"ωB97M-V": 13.4, "PBE0-D3(BJ)": 13.43, "r²SCAN-D4": 13.78, "B2GP-PLYP-D3(BJ)": 13.61, "CCSD(T)": 13.3}, "agreement": "They agree on its sign, and span 0.48 eV (4% of ωB97M-V's).", "of_which_eV": {"zero-point": -0.06, "spin–orbit": -0.07}, "dissociation_energy_of_IrO⁺_into_these_in_ωB97M-V_eV": 4.04}, {"dissociative ionisation": "e⁻ + IrO → Ir + O⁺ + 2 e⁻", "eV": {"ωB97M-V": 18.33, "PBE0-D3(BJ)": 18.4, "r²SCAN-D4": 18.62, "B2GP-PLYP-D3(BJ)": 18.45, "CCSD(T)": 18.13}, "agreement": "They agree on its sign, and span 0.49 eV (3% of ωB97M-V's).", "of_which_eV": {"zero-point": -0.06, "spin–orbit": -0.13}, "dissociation_energy_of_IrO⁺_into_these_in_ωB97M-V_eV": 8.96}, {"dissociative attachment": "e⁻ + IrO → Ir⁻ + O", "eV": {"ωB97M-V": 3.15, "PBE0-D3(BJ)": 3.16, "r²SCAN-D4": 3.35, "B2GP-PLYP-D3(BJ)": 3.3, "CCSD(T)": 2.97}, "agreement": "They agree on its sign, and span 0.38 eV (12% of ωB97M-V's).", "of_which_eV": {"zero-point": -0.06, "spin–orbit": 0.09}, "dissociation_energy_of_IrO⁻_into_these_in_ωB97M-V_eV": 5.04}, {"dissociative attachment": "e⁻ + IrO → Ir + O⁻", "eV": {"ωB97M-V": 3.07, "PBE0-D3(BJ)": 3.2, "r²SCAN-D4": 3.45, "B2GP-PLYP-D3(BJ)": 3.42, "CCSD(T)": 3.24}, "agreement": "They agree on its sign, and span 0.38 eV (12% of ωB97M-V's).", "of_which_eV": {"zero-point": -0.06, "spin–orbit": -0.13}, "dissociation_energy_of_IrO⁻_into_these_in_ωB97M-V_eV": 4.96}, {"ion pair": "e⁻ + IrO → Ir⁺ + O⁻ + e⁻", "eV": {"ωB97M-V": 11.94, "PBE0-D3(BJ)": 12.06, "r²SCAN-D4": 12.29, "B2GP-PLYP-D3(BJ)": 12.23, "CCSD(T)": 11.91}, "agreement": "They agree on its sign, and span 0.38 eV (3% of ωB97M-V's).", "of_which_eV": {"zero-point": -0.06, "spin–orbit": -0.07}}]}], "notes": ["In ωB97M-V the lowest dissociative ionisation here is e⁻ + IrO → Ir⁺ + O + 2 e⁻, at 13.40 eV. It's the lowest in the other methods too.", "In ωB97M-V the lowest dissociative attachment here is e⁻ + IrO → Ir + O⁻, at 3.07 eV. Another is lower in PBE0-D3(BJ), r²SCAN-D4, B2GP-PLYP-D3(BJ) and CCSD(T)."]}, "structures": [{"species": "IrO", "spin": "quartet", "⟨S²⟩_in_ωB97M-V": 3.76, "spins_relaxed": ["doublet", "quartet", "sextet"], "electronic_energies_of_other_low_spins_over_this_one_eV": {"doublet": {"ωB97M-V": 0.27, "PBE0-D3(BJ)": 0.25, "r²SCAN-D4": -0.04, "B2GP-PLYP-D3(BJ)": 0.39, "note": "This is a mixture of spins (⟨S²⟩ is 1.47 in ωB97M-V), so the pure doublet's gap may differ much."}}, "starts_relaxed": {"by the learned potential": 26, "by DFT": 9}, "in_ωB97X-D3(BJ)": {"parts": [{"part": "Ir", "count": 1, "Hirshfeld_charge_e": 0.25, "Hirshfeld_spin": 2.29}, {"part": "O", "count": 1, "distances_Å": {"Ir–O": 1.689}, "Hirshfeld_charge_e": -0.25, "Hirshfeld_spin": 0.71}], "zero_point_energy_eV": 0.062, "harmonic_wavenumbers_cm⁻¹": "1001", "atoms_Å": "Ir 0.000 0.000 0.000; O -1.117 -1.218 -0.344"}}, {"species": "IrO⁺", "spin": "quintet", "⟨S²⟩_in_ωB97M-V": 6.01, "spins_relaxed": ["singlet", "triplet", "quintet"], "electronic_energies_of_other_low_spins_over_this_one_eV": {"triplet": {"ωB97M-V": 0.19, "PBE0-D3(BJ)": 0.32, "r²SCAN-D4": 0.39, "B2GP-PLYP-D3(BJ)": 0.33, "note": "This is a mixture of spins (⟨S²⟩ is 2.46 in ωB97M-V), so the pure triplet's gap may differ much."}, "singlet": {"ωB97M-V": 0.46, "PBE0-D3(BJ)": 0.55, "r²SCAN-D4": 0.61, "B2GP-PLYP-D3(BJ)": 0.45, "note": "This is a mixture of spins (⟨S²⟩ is 1.52 in ωB97M-V), so the pure singlet's gap may differ much."}}, "starts_relaxed": {"by DFT": 12}, "in_ωB97X-D3(BJ)": {"parts": [{"part": "Ir", "count": 1, "Hirshfeld_charge_e": 1.02, "Hirshfeld_spin": 2.9}, {"part": "O", "count": 1, "distances_Å": {"Ir–O": 1.713}, "Hirshfeld_charge_e": -0.02, "Hirshfeld_spin": 1.1}], "zero_point_energy_eV": 0.057, "harmonic_wavenumbers_cm⁻¹": "918", "atoms_Å": "Ir 0.000 0.000 0.000; O -1.165 -1.228 -0.269"}}, {"species": "IrO⁻", "spin": "triplet", "⟨S²⟩_in_ωB97M-V": 2.02, "spins_relaxed": ["singlet", "triplet", "quintet"], "electronic_energies_of_other_low_spins_over_this_one_eV": {"singlet": {"ωB97M-V": 0.31, "PBE0-D3(BJ)": 0.31, "r²SCAN-D4": 0.26, "B2GP-PLYP-D3(BJ)": 0.28, "note": "This is a mixture of spins (⟨S²⟩ is 1.02 in ωB97M-V), so the pure singlet's gap may differ much. It's probably about twice as large."}}, "starts_relaxed": {"by DFT": 9}, "in_ωB97X-D3(BJ)": {"parts": [{"part": "Ir", "count": 1, "Hirshfeld_charge_e": -0.59, "Hirshfeld_spin": 1.51}, {"part": "O", "count": 1, "distances_Å": {"Ir–O": 1.7}, "Hirshfeld_charge_e": -0.41, "Hirshfeld_spin": 0.49}], "zero_point_energy_eV": 0.061, "harmonic_wavenumbers_cm⁻¹": "981", "atoms_Å": "Ir 0.000 0.000 0.000; O -1.155 -1.218 -0.267"}}], "notes_on_the_results": {"doubts": ["CCSD(T) is unsure, since its triples move it by 0.80 eV for e⁻ + IrO → Ir⁺ + O + 2 e⁻ (and over 0.6 eV for 3 more thresholds).", "The spin–orbit shift, which is only rough for a transition metal's ions, is 0.25 eV for the vertical electron affinity (and over 0.1 eV for the anion's vertical detachment energy, the adiabatic electron affinity and 3 thresholds).", "The methods disagree on the spin of IrO: the doublet is lower in r²SCAN-D4, by up to 0.04 eV. The relaxed IrO is taken as the quartet in every method.", "The methods disagree on the spin of Ir⁺: the triplet is lower in ωB97M-V, by up to 0.13 eV. The relaxed Ir⁺ is taken as the quintet in every method."]}, "run_times": ["search over shapes, conformers and spins, with the learned potential OrbMol-v2 (2 atoms): 9 s on 4 vCPUs (AMD EPYC).", "ωB97X-D3(BJ) relaxations of a neutral species, with its vibrations, and its single points in four functionals and with spin–orbit coupling, and its ions at that structure, its Hartree–Fock orbitals and its dipole in small fields, in PySCF, 3 runs (1 to 2 atoms): 36 to 415 s each on 4 vCPUs (AMD EPYC).", "CCSD(T) in a quadruple-zeta basis, in PySCF, 3 runs (2 atoms): 106 to 111 s each on 8 vCPUs (AMD EPYC, Intel Xeon).", "ωB97X-D3(BJ) relaxations of a cation, with its vibrations, and its single points in four functionals and with spin–orbit coupling, in PySCF, 3 runs (1 to 2 atoms): 7 to 279 s each on 4 vCPUs (AMD EPYC).", "ωB97X-D3(BJ) relaxations of an anion, with its vibrations, and its single points in four functionals and with spin–orbit coupling, in PySCF, 3 runs (1 to 2 atoms): 10 to 279 s each on 4 vCPUs (AMD EPYC, Intel Xeon).", "CCSD(T) in a quadruple-zeta basis, in PySCF, 6 runs (1 atoms): 5 to 87 s each on 4 vCPUs (AMD EPYC)."]}